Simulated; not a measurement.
{"formula": "La5In4Sn", "space_group": "P4/mmm", "property": "relaxed structure and formation energy", "method": {"name": "r²SCAN", "program": "dft", "known_error": "On alloys and other crystals with few anions or none in our tests, it missed measured formation enthalpies by 0.05 eV per atom and volumes by 1.5% on average. Its competing phases and elements may have used any of our builds. Put on one zero, their energies agreed within 0.13 meV per atom in nine of ten, but about one magnetic run in fifty ended in another state."}, "notes": ["The values with spin–orbit coupling rest on a further run, with no atom moved. All the others leave it out.", "The hull is built from a list of measured and predicted phases of these elements, in the same method. Most of those were relaxed by a learned potential and then loosely by DFT, which in a few left the potential's cell as it was.", "The states at the Fermi level are averaged over about 0.1 eV.", "A label such as La1 counts that element's sites, in the structure's order.", "The formation energy is relative to double hcp La, tetragonal In and grey Sn.", "Our list of phases has no other structure of this formula, so none was compared.", "r²SCAN puts grey tin, the reference for Sn, about 0.1 eV per atom too far below white tin, the metal (against the real difference in Mehl et al., arXiv:2010.07168). So a metal's formation energy can be about 0.1 eV too high for each Sn atom, as our fit to measured intermetallics also finds, with a wide scatter. That changes its energy above the hull only where elemental Sn is a competing phase."], "caution": "Some of these results are doubtful; see the notes after them.", "values": {"formation_energy_eV_per_atom": -0.664, "energy_above_hull_meV_per_atom": 63, "cohesive_energy_eV_per_atom": 3.92, "band_gap_eV": 0.0, "states_at_fermi_level_per_eV_per_atom": 0.68, "unenhanced_sommerfeld_coefficient_mJ_per_K2_per_mol_of_atoms": 1.61, "density_g_per_cm3": 6.82, "volume_Å3_per_atom": 30.97, "magnetic_order": "none", "formation_energy_with_spin_orbit_eV_per_atom": -0.669, "band_gap_with_spin_orbit_eV": 0.0, "states_at_fermi_level_with_spin_orbit_per_eV_per_atom": 0.7, "dimensions_of_bonding": 3, "is_polar": false, "nearest_neighbours_Å": {"La–Sn": 3.36, "La–In": 3.42}, "neighbours": {"La1": "8 In at 3.45 Å and 6 La (2 at 3.81 and 4 at 4.06 Å)", "La2": "8 In (4 at 3.42 and 4 at 3.45 Å) and 2 La at 3.81 and 3.83 Å", "La3": "4 Sn at 3.36 Å, 2 La at 3.48 and 3.83 Å and 4 In at 3.48 Å", "In1": "8 La at 3.45 Å", "In2": "8 La (4 at 3.42 and 4 at 3.48 Å)", "Sn": "8 La at 3.36 Å"}, "shortest_distances_of_other_pairs_Å": {"In–Sn": 3.71, "In–In": 3.77}, "lowest_mixture_of_other_formulas": [{"formula": "LaIn", "space_group": "I4/mmm", "share_of_atoms": 0.633, "formation_energy_eV_per_atom": -0.66, "structure_is_from": "our own calculations"}, {"formula": "La4Sn3", "space_group": "I-43d", "share_of_atoms": 0.233, "formation_energy_eV_per_atom": -0.931, "structure_is_by_analogy": true}, {"formula": "La3In5", "space_group": "Cmcm", "share_of_atoms": 0.133, "formation_energy_eV_per_atom": -0.686, "structure_is_by_analogy": true}], "energy_above_that_mixture_meV_per_atom": 63}, "structure": {"cell": {"a": 4.062, "c": 18.771}, "sites": [["La", "1a", 0, 0, 0], ["La", "2g", 0, 0, 0.2029], ["La", "2g", 0, 0, 0.4072], ["In", "2h", 0.5, 0.5, 0.1015], ["In", "2h", 0.5, 0.5, 0.3021], ["Sn", "1d", 0.5, 0.5, 0.5]], "relaxed_in": "r²SCAN", "before_relaxation": {"source": "a calculated one from the Alexandria database", "space_group": "P4/mmm", "cell": {"a": 3.934, "c": 19.971}, "sites": [["La", "1a", 0, 0, 0], ["La", "2g", 0, 0, 0.1989], ["La", "2g", 0, 0, 0.4], ["In", "2h", 0.5, 0.5, 0.099], ["In", "2h", 0.5, 0.5, 0.2965], ["Sn", "1d", 0.5, 0.5, 0.5]]}}, "notes_on_the_results": {"notes": ["DFT reaches this structure both by itself and after a learned potential has taken the relaxation's first steps. No distortion of lower symmetry was looked for, except any that an order of spins or orbitals brings, so the crystal may be unstable against one.", "In a separate calculation of its elastic constants at 0 K, a strain lowered the structure's energy, so it came out mechanically unstable. These values are for it undistorted.", "No lower state came from starting with parallel or opposed spins. The first, coarse run had moments, which died in the relaxation."]}, "run_times": {"relaxation_and_ground_state": ["The learned potential PET-MAD, first guess at the structure, which DFT may not use (10 atoms): 12 s on 4 vCPUs (AMD EPYC).", "r²SCAN single point, 12 runs: from 11 s (10 atoms, 98 k-points, light settings) to 49 s (10 atoms, 98 k-points, spin-polarised, light settings) on 4 vCPUs (AMD EPYC), summing to 4.2 min.", "r²SCAN single point, 3 runs (20 atoms, spin-polarised, light settings): from 12 s (72 k-points) to 21 s (64 k-points) on 16 vCPUs (AMD EPYC), summing to 46 s.", "r²SCAN relaxation, 3 runs (10 atoms): from 20 s (128 k-points, 9 steps) to 40 s (243 k-points, spin-polarised, 8 steps) on 16 vCPUs (AMD EPYC), summing to 89 s.", "r²SCAN relaxation (10 atoms, 50 k-points, 2 steps): 12 s on 4 vCPUs (AMD EPYC).", "r²SCAN single point with band energies (10 atoms, 196 k-points, bands at 96 k-points): 15 s on 16 vCPUs (AMD EPYC).", "r²SCAN single point with density of states (10 atoms, 98 k-points, 784-point k-mesh for the density of states): 9 s on 16 vCPUs (AMD EPYC).", "r²SCAN+SOC single point with density of states (10 atoms, 98 k-points, 784-point k-mesh for the density of states): 43 s on 16 vCPUs (AMD EPYC).", "Together these used 72 vCPU-minutes."]}}